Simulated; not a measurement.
{"formula": "CaMg2(PO4)2", "space_group": "P-3", "property": "elastic stiffness", "method": {"name": "r²SCAN, from the stresses under strains of about 1% with the atoms relaxed, at 0 K", "program": "dft", "known_error": "In our tests of r²SCAN on semiconductors and insulators without moments, the bulk modulus was typically 6% from the measured one (167 crystals), and the shear modulus 4%, mostly too high (57)."}, "notes": ["The constants are the independent ones, in Voigt's notation, with x along a and y in the plane of a and b.", "The first three moduli are a polycrystal's, as Hill's means of Reuss's and Voigt's bounds, and they give the sound speeds and the Debye temperature. The hydrostatic bulk modulus is a single crystal's, in the limit of zero pressure. The minimum conductivity is Cahill's estimate of what vibrations alone would carry in the same solid fully disordered, at high temperature, and isn't the crystal's.", "An elastically stable crystal can still have unstable vibrations.", "The remaining notes are on the crystal's structure and ground state.", "The gap in r²SCAN is typically 20 to 30% too narrow, by our tests."], "values": {"bulk_modulus_GPa": 90.1, "shear_modulus_GPa": 32.6, "young_modulus_GPa": 87.3, "poisson_ratio": 0.34, "elastically_stable": true, "elastic_constants_GPa": {"C11": 143, "C12": 63.6, "C13": 66.8, "C33": 131, "C44": 28.4, "C14": 8.3, "C15": 2.6}, "density_g_per_cm3": 2.66, "hydrostatic_bulk_modulus_GPa": 90.1, "bulk_modulus_bounds_GPa": [90.1, 90.1], "shear_modulus_bounds_GPa": [31.3, 33.9], "universal_anisotropy_index": 0.43, "bulk_over_shear_modulus": 2.77, "young_moduli_along_x_y_z_GPa": [96.3, 96.3, 88.1], "linear_compressibilities_along_x_y_z_per_TPa": [3.55, 3.55, 4.01], "longitudinal_sound_speed_km_per_s": 7.09, "transverse_sound_speed_km_per_s": 3.5, "mean_sound_speed_km_per_s": 3.93, "debye_temperature_K": 493, "minimum_lattice_thermal_conductivity_W_per_m_K": 1.4}, "structure": {"cell": {"a": 5.152, "c": 7.576}, "sites": [["Ca", "1a", 0, 0, 0], ["Mg", "2d", "1/3", "2/3", 0.2958], ["P", "2d", "1/3", "2/3", 0.7439], ["O", "2d", "1/3", "2/3", 0.5448], ["O", "6g", 0.0411, 0.3946, 0.8137]], "relaxed_in": "r²SCAN", "starting_structure": "a calculated one, made by putting other elements into a structure from the Materials Project or the Crystallography Open Database and relaxing it with the learned potential PET-OMat"}, "ground_state": {"method": "r²SCAN", "program": "dft", "energy_above_hull_meV_per_atom": 26, "magnetic_order": "none"}, "run_times": {"this_property": ["r²SCAN relaxation in a fixed cell for the elastic constants, 4 runs (13 atoms, 150 k-points): from 6 s (2 steps) to 71 s (5 steps) on 4 vCPUs, summing to 2.6 min.", "r²SCAN relaxation in a fixed cell for the elastic constants (13 atoms, 150 k-points, 5 steps): 11 s on 16 vCPUs (Intel Xeon).", "Together these used 13 vCPU-minutes."]}}